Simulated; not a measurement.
{"material": "amorphous Si₆₂Zr₂₃B₁₅ oxide", "family": "silicate glasses and oxynitrides", "design": {"base": "Si", "second": "Zr", "second_percent": 23, "third": "B", "third_percent": 15, "fourth": null, "fourth_percent": 0, "nitrogen": 0}, "nominal_atomic_percent": {"B": 5.13, "O": 65.81, "Si": 21.2, "Zr": 7.86}, "method": "One cell of this glass, which learned potentials quenched from the melt and DFT then relaxed. One cell's values scatter about the glass's. Springs kept the hot anions from pairing. So fast a quench leaves more disorder than a real glass has, and the composition may really crystallise or unmix. VASP then calculated the cells in r²SCAN+rVV10 at one k-point, without spin. A cell counts as relaxed if no force is over 0.15 eV/Å. A learned potential proposes how the ions follow a strain or a field, and directions in which it slides are pinned. That can leave one cell's modulus a fifth too high. The moduli are Voigt's averages, an upper bound. Neighbours are counted within 1.32 times the cation's usual distance to its three nearest anions, and their means are over the cations. The mean bond length averages each kind of bond's median. The formation energy is from the elements' crystals and molecules, whose runs had their own cutoff and k-meshes, with no correction. The electrons' responses are plain r²SCAN's. The spectrum is of independent electrons on a finer mesh, with the empty bands raised by HSE06's shift. Tauc's line is fitted where α is 30,000 to 200,000 per cm, and no gap is given where it ends well below the cells' lowest transitions. The index is at 633 nm, from ε∞ in a finite field, with that spectrum's dispersion.", "check_against_measurements": {"summary": "Against measurements on dense films and bulk glasses of oxides and oxynitrides, this method's mean error, and its root-mean-square error in a change, were: density 1% low and 5% (45 cases); Young's modulus 18% low and 21% (29 cases); index 1% high and 3% (34 cases); dielectric constant κ 3% low and 37% (76 cases); Tauc gap 13% low and 23% (31 cases, and 1 with no value). Over amorphous materials of all sorts, they were 1% high and 2% for 50 bond lengths, and 1% high and 13% for 53 coordination numbers. No formation energy or thermal conductivity was compared.", "properties": {"density": {"bar": "met", "least_change_taken_as_resolved": "12%"}, "Young's modulus": {"bar": "missed, with an error in a change of 21% (23% among films), against a bar of 11% and 64% for predicting no change", "least_change_taken_as_resolved": "26%"}, "refractive index": {"bar": "missed, with an error in a change of 4.1% among films, against a bar of 3.5% and 19% for predicting no change", "least_change_taken_as_resolved": "7%"}, "dielectric constant κ": {"bar": "missed, with an error in a change of 37% (45% among films), against a bar of 15% and 90% for predicting no change", "least_change_taken_as_resolved": "57%"}, "Tauc gap": {"bar": "missed, with an error in a change of 23%, against a bar of 9% and 39% for predicting no change", "least_change_taken_as_resolved": "26%"}, "mean bond length": {"bar": "missed, with an error in a change of 2.7% among films, against a bar of 2% and 22% for predicting no change", "least_change_taken_as_resolved": "4%"}, "mean coordination number": {"bar": "missed, with an error in a change of 13% (15% among films), against a bar of 10% and 69% for predicting no change", "least_change_taken_as_resolved": "17%"}}}, "atoms_in_the_cell": {"B": 6, "O": 67, "Si": 21, "Zr": 8}, "density_g_per_cm3": 2.754, "youngs_modulus_gpa": 62.411, "mean_coordination": 4.114, "mean_bond_length_angstrom": 1.703, "formation_energy_ev_per_atom": -3.029, "static_dielectric_constant": 5.466, "refractive_index": 1.598, "tauc_gap_ev": 6.025, "bulk_modulus_gpa": 35.138, "shear_modulus_gpa": 25.919, "electronic_dielectric_constant": 2.509, "hse06_gap_between_levels_at_gamma_ev": 5.833, "failures": [], "structure_from_the_learned_potential": {"cubic_cell_side_angstrom": 11.415, "positions_angstrom": {"B": [[6.542, 6.231, 6.494], [6.891, 11.005, 7.403], [4.837, 5.87, 0.944], [6.971, 6.183, 10.905], [10.412, 4.925, 3.23], [3.279, 9.521, 5.332]], "O": [[10.159, 2.252, 6.354], [5.909, 10.952, 10.894], [6.181, 4.914, 6.356], [7.622, 3.542, 1.474], [10.977, 5.977, 3.903], [5.723, 5.928, 11.353], [4.261, 8.824, 9.829], [8.127, 9.901, 2.841], [2.614, 10.672, 5.062], [3.24, 11.009, 0.27], [9.105, 4.263, 8.393], [10.712, 3.697, 3.701], [2.385, 4.599, 8.924], [7.165, 1.104, 4.313], [2.716, 8.562, 6.125], [4.63, 1.172, 8.775], [1.488, 6.556, 7.304], [8.016, 9.331, 11.203], [6.752, 9.94, 8.212], [3.583, 5.165, 6.723], [3.086, 9.422, 2.165], [5.1, 5.221, 2.091], [1.75, 1.706, 4.921], [8.161, 5.551, 11.252], [3.54, 6.463, 0.748], [2.59, 5.063, 2.721], [0.261, 7.993, 5.39], [6.601, 7.98, 3.748], [0.178, 8.288, 2.729], [4.694, 2.77, 6.687], [10.184, 7.322, 8.675], [7.724, 6.536, 7.077], [5.881, 0.274, 6.814], [4.431, 4.203, 4.472], [10.303, 8.13, 0.461], [1.141, 4.107, 6.554], [2.81, 0.677, 2.755], [0.008, 1.469, 0.143], [5.748, 2.282, 0.035], [2.094, 4.378, 0.144], [0.915, 10.871, 1.577], [5.532, 11.082, 2.746], [4.216, 6.802, 3.944], [7.787, 9.545, 5.472], [9.792, 9.448, 7.161], [5.543, 8.67, 0.736], [9.852, 3.602, 0.038], [9.692, 1.719, 9.565], [0.404, 3.283, 9.783], [9.566, 5.173, 2.152], [7.588, 0.899, 1.526], [8.215, 0.091, 7.148], [7.095, 7.037, 9.834], [0.739, 8.925, 7.883], [9.752, 11.112, 4.971], [5.62, 2.287, 2.617], [4.536, 9.269, 4.847], [1.492, 8.446, 0.195], [9.325, 7.932, 4.096], [0.759, 6.28, 1.228], [10.292, 9.702, 9.746], [6.914, 2.359, 8.006], [4.426, 1.138, 4.667], [2.829, 2.303, 10.38], [9.924, 10.764, 0.718], [5.717, 7.235, 6.08], [10.44, 1.095, 2.556]], "Si": [[10.914, 7.583, 4.026], [8.821, 4.437, 0.921], [5.671, 1.024, 3.649], [0.339, 7.867, 1.151], [2.888, 0.714, 4.383], [7.972, 8.785, 4.054], [5.24, 7.833, 4.662], [10.662, 2.497, 10.581], [1.953, 3.604, 10.132], [4.07, 5.3, 3.369], [10.624, 8.863, 8.408], [1.298, 8.015, 6.653], [4.721, 4.245, 6.074], [2.169, 5.531, 1.217], [2.114, 5.078, 7.396], [11.064, 0.373, 1.256], [9.628, 9.464, 11.215], [6.649, 2.255, 1.361], [5.521, 1.689, 7.554], [8.989, 10.407, 6.186], [2.519, 10.863, 1.761]], "Zr": [[6.599, 10.28, 1.293], [6.172, 9.125, 9.925], [8.679, 6.105, 8.71], [4.371, 1.081, 10.672], [8.765, 0.401, 3.346], [0.235, 2.915, 5.302], [3.488, 8.731, 0.265], [8.885, 2.349, 7.882]]}}, "structure_relaxed_by_dft": {"cubic_cell_side_angstrom": 11.399, "positions_angstrom": {"B": [[6.547, 6.214, 6.495], [6.885, 10.992, 7.379], [4.829, 5.855, 0.94], [6.958, 6.186, 10.883], [10.389, 4.929, 3.222], [3.284, 9.511, 5.332]], "O": [[10.117, 2.236, 6.337], [5.91, 10.936, 10.88], [6.17, 4.901, 6.349], [7.603, 3.55, 1.448], [10.97, 5.973, 3.896], [5.716, 5.924, 11.335], [4.247, 8.832, 9.813], [8.122, 9.892, 2.84], [2.617, 10.666, 5.071], [3.24, 10.984, 0.277], [9.094, 4.24, 8.404], [10.675, 3.692, 3.693], [2.389, 4.594, 8.902], [7.17, 1.113, 4.31], [2.721, 8.544, 6.116], [4.596, 1.104, 8.742], [1.481, 6.558, 7.305], [8.005, 9.331, 11.191], [6.746, 9.931, 8.19], [3.568, 5.165, 6.691], [3.086, 9.392, 2.167], [5.095, 5.204, 2.085], [1.753, 1.719, 4.913], [8.156, 5.554, 11.217], [3.53, 6.449, 0.744], [2.584, 5.049, 2.719], [0.254, 7.991, 5.394], [6.594, 7.965, 3.734], [0.174, 8.293, 2.731], [4.666, 2.766, 6.697], [10.19, 7.317, 8.679], [7.733, 6.51, 7.087], [5.881, 0.278, 6.774], [4.431, 4.175, 4.461], [10.277, 8.124, 0.466], [1.117, 4.109, 6.542], [2.823, 0.668, 2.759], [0.016, 1.471, 0.144], [5.732, 2.272, 0.016], [2.07, 4.37, 0.139], [0.919, 10.858, 1.583], [5.531, 11.064, 2.745], [4.217, 6.781, 3.945], [7.772, 9.538, 5.468], [9.767, 9.431, 7.16], [5.549, 8.646, 0.718], [9.845, 3.6, 0.036], [9.667, 1.699, 9.561], [0.401, 3.277, 9.755], [9.545, 5.187, 2.141], [7.577, 0.898, 1.514], [8.212, 0.102, 7.131], [7.08, 7.046, 9.815], [0.743, 8.939, 7.869], [9.757, 11.082, 4.95], [5.613, 2.284, 2.605], [4.542, 9.257, 4.842], [1.483, 8.45, 0.199], [9.311, 7.92, 4.099], [0.753, 6.278, 1.235], [10.287, 9.708, 9.741], [6.877, 2.34, 8.031], [4.431, 1.147, 4.669], [2.833, 2.302, 10.356], [9.908, 10.759, 0.741], [5.733, 7.229, 6.077], [10.448, 1.116, 2.569]], "Si": [[10.901, 7.578, 4.027], [8.811, 4.443, 0.909], [5.673, 1.027, 3.647], [0.331, 7.863, 1.156], [2.894, 0.719, 4.387], [7.961, 8.777, 4.049], [5.24, 7.819, 4.66], [10.646, 2.492, 10.562], [1.949, 3.6, 10.107], [4.067, 5.28, 3.366], [10.616, 8.862, 8.402], [1.3, 8.014, 6.648], [4.711, 4.233, 6.064], [2.157, 5.518, 1.217], [2.105, 5.079, 7.378], [11.06, 0.384, 1.265], [9.615, 9.466, 11.207], [6.637, 2.256, 1.344], [5.493, 1.668, 7.543], [8.984, 10.396, 6.175], [2.523, 10.84, 1.768]], "Zr": [[6.599, 10.257, 1.294], [6.165, 9.116, 9.903], [8.687, 6.09, 8.726], [4.359, 1.057, 10.647], [8.767, 0.414, 3.337], [0.215, 2.902, 5.292], [3.483, 8.698, 0.265], [8.853, 2.328, 7.881]]}}, "run_times": ["melt and quench on the learned potential PET-MAD-S 1.6 (with VASP's single points, to correct its pressure), 6 runs (97 to 102 atoms): 5,915 to 14,819 s each on 4 vCPUs (AMD EPYC).", "r²SCAN+rVV10 relaxation in VASP, 6 runs (97 to 102 atoms): 257 to 699 s each on 16 vCPUs (AMD EPYC, Intel Xeon).", "r²SCAN response to a field in VASP, 4 runs (97 to 102 atoms): 1,469 to 2,194 s each on 16 vCPUs (AMD EPYC, Intel Xeon).", "r²SCAN response to a field in VASP (again, by damped steps, as the Born charges had missed their sum rule) (102 atoms): 3,092 s on 16 vCPUs (AMD EPYC).", "r²SCAN+rVV10 force constants in VASP, 4 runs (97 to 102 atoms): 528 to 937 s each on 16 vCPUs (AMD EPYC).", "r²SCAN+rVV10 elastic constants in VASP, 6 runs (97 to 102 atoms): 743 to 1,724 s each on 16 vCPUs (AMD EPYC, Intel Xeon).", "HSE06 levels in VASP, 4 runs (97 to 102 atoms): 158 to 218 s each on 16 vCPUs (AMD EPYC, Intel Xeon).", "r²SCAN optical spectrum in VASP, 4 runs (97 to 102 atoms): 356 to 875 s each on 16 vCPUs (AMD EPYC, Intel Xeon)."]}